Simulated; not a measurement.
{"formula": "C10H9O3N2Cl·H2O", "space_group": "P1", "property": "electric field gradients and quadrupole couplings", "method": {"name": "r²SCAN+rVV10", "program": "dft", "known_error": "In our tests on 74 crystals, 83 quadrupole couplings of various elements lay typically 10% from the measured ones, and within 25% four times in five, though small ones can be far off."}, "notes": ["The gradients are for atoms at rest. Vzz is the tensor's principal value of largest size. A coupling is the size of eQVzz/h, for the isotope's tabulated quadrupole moment Q (Stone, IAEA, INDC(NDS)-0833, 2021). A site's number counts its element's sites in the structure's order.", "Our tests had no ²H, and no ¹⁴N in a molecule. Where water or a CH₃, NH₃ or NH₄ group turns, a measured coupling is an average, and can be far smaller.", "The remaining notes are on the crystal's structure and ground state.", "In a crystal of molecules, the gap in r²SCAN+rVV10 was typically 35 to 45% narrower than by G₀W₀ in our tests."], "caution": "Some of these results are doubtful; see the notes after them.", "values": {"sites": {"C1": {"Vzz_1e21_V_per_m2": 2.7, "asymmetry": 0.26}, "C2": {"Vzz_1e21_V_per_m2": 3.56, "asymmetry": 0.75}, "C3": {"Vzz_1e21_V_per_m2": 3.24, "asymmetry": 0.08}, "C4": {"Vzz_1e21_V_per_m2": 3.26, "asymmetry": 0.08}, "C5": {"Vzz_1e21_V_per_m2": 1.89, "asymmetry": 0.79}, "C6": {"Vzz_1e21_V_per_m2": 3.38, "asymmetry": 0.73}, "C7": {"Vzz_1e21_V_per_m2": 0.96, "asymmetry": 0.77}, "C8": {"Vzz_1e21_V_per_m2": 1.91, "asymmetry": 0.34}, "C9": {"Vzz_1e21_V_per_m2": -3.67, "asymmetry": 0.37}, "C10": {"Vzz_1e21_V_per_m2": 2.58, "asymmetry": 0.23}, "H1": {"Vzz_1e21_V_per_m2": 3.53, "asymmetry": 0.11, "isotope": "2H", "quadrupole_coupling_size_MHz": 0.244, "highest_NQR_line_MHz": 0.19}, "H2": {"Vzz_1e21_V_per_m2": 2.42, "asymmetry": 0.1, "isotope": "2H", "quadrupole_coupling_size_MHz": 0.167, "highest_NQR_line_MHz": 0.13}, "H3": {"Vzz_1e21_V_per_m2": 2.83, "asymmetry": 0.09, "isotope": "2H", "quadrupole_coupling_size_MHz": 0.196, "highest_NQR_line_MHz": 0.151}, "H4": {"Vzz_1e21_V_per_m2": 2.88, "asymmetry": 0.04, "isotope": "2H", "quadrupole_coupling_size_MHz": 0.199, "highest_NQR_line_MHz": 0.151}, "H5": {"Vzz_1e21_V_per_m2": 3.18, "asymmetry": 0.21, "isotope": "2H", "quadrupole_coupling_size_MHz": 0.22, "highest_NQR_line_MHz": 0.176}, "H6": {"Vzz_1e21_V_per_m2": 2.75, "asymmetry": 0.03, "isotope": "2H", "quadrupole_coupling_size_MHz": 0.19, "highest_NQR_line_MHz": 0.144}, "H7": {"Vzz_1e21_V_per_m2": 2.76, "asymmetry": 0.03, "isotope": "2H", "quadrupole_coupling_size_MHz": 0.191, "highest_NQR_line_MHz": 0.145}, "H8": {"Vzz_1e21_V_per_m2": 2.83, "asymmetry": 0.02, "isotope": "2H", "quadrupole_coupling_size_MHz": 0.196, "highest_NQR_line_MHz": 0.148}, "H9": {"Vzz_1e21_V_per_m2": 2.84, "asymmetry": 0.07, "isotope": "2H", "quadrupole_coupling_size_MHz": 0.196, "highest_NQR_line_MHz": 0.15}, "H10": {"Vzz_1e21_V_per_m2": 3.29, "asymmetry": 0.11, "isotope": "2H", "quadrupole_coupling_size_MHz": 0.227, "highest_NQR_line_MHz": 0.177}, "H11": {"Vzz_1e21_V_per_m2": 2.84, "asymmetry": 0.08, "isotope": "2H", "quadrupole_coupling_size_MHz": 0.196, "highest_NQR_line_MHz": 0.151}, "O1": {"Vzz_1e21_V_per_m2": -12.3, "asymmetry": 0.86, "isotope": "17O", "quadrupole_coupling_size_MHz": 7.6, "highest_NQR_line_MHz": 2.06}, "O2": {"Vzz_1e21_V_per_m2": -14.8, "asymmetry": 0.16, "isotope": "17O", "quadrupole_coupling_size_MHz": 9.17, "highest_NQR_line_MHz": 2.74}, "O3": {"Vzz_1e21_V_per_m2": 12.8, "asymmetry": 0.17, "isotope": "17O", "quadrupole_coupling_size_MHz": 7.89, "highest_NQR_line_MHz": 2.35}, "O4": {"Vzz_1e21_V_per_m2": -14.6, "asymmetry": 0.25, "isotope": "17O", "quadrupole_coupling_size_MHz": 9.06, "highest_NQR_line_MHz": 2.68}, "N1": {"Vzz_1e21_V_per_m2": -8.36, "asymmetry": 0.6, "isotope": "14N", "quadrupole_coupling_size_MHz": 4.13, "highest_NQR_line_MHz": 3.72}, "N2": {"Vzz_1e21_V_per_m2": -11.8, "asymmetry": 0.19, "isotope": "14N", "quadrupole_coupling_size_MHz": 5.82, "highest_NQR_line_MHz": 4.65}, "Cl": {"Vzz_1e21_V_per_m2": 34.7, "asymmetry": 0.14, "Vzz_axis": "towards a neighbouring C", "isotope": "35Cl", "quadrupole_coupling_size_MHz": 68.6, "highest_NQR_line_MHz": 34.4}}}, "structure": {"cell": {"a": 6.519, "b": 6.813, "c": 6.961, "alpha": 74.84, "beta": 81.81, "gamma": 61.64}, "sites": [["C", "1a", 0, 0, 0], ["C", "1a", 0.0094, 0.3719, 0.3891], ["C", "1a", 0.0858, 0.3786, 0.8687], ["C", "1a", 0.2097, 0.9764, 0.9059], ["C", "1a", 0.2548, 0.1648, 0.8383], ["C", "1a", 0.4846, 0.1237, 0.7422], ["C", "1a", 0.585, 0.6821, 0.4061], ["C", "1a", 0.7624, 0.4385, 0.458], ["C", "1a", 0.8337, 0.2155, 0.0265], ["C", "1a", 0.8746, 0.4049, 0.9618], ["H", "1a", 0.0366, 0.7355, 0.4407], ["H", "1a", 0.0862, 0.0455, 0.4485], ["H", "1a", 0.1166, 0.527, 0.8232], ["H", "1a", 0.3413, 0.8104, 0.8831], ["H", "1a", 0.3751, 0.472, 0.6105], ["H", "1a", 0.44, 0.6993, 0.3294], ["H", "1a", 0.5127, 0.7511, 0.5393], ["H", "1a", 0.6593, 0.7872, 0.3101], ["H", "1a", 0.7439, 0.5718, 0.9829], ["H", "1a", 0.9078, 0.872, 0.6064], ["H", "1a", 0.9658, 0.8539, 0.0524], ["O", "1a", 0.0561, 0.8137, 0.531], ["O", "1a", 0.0771, 0.5175, 0.3247], ["O", "1a", 0.155, 0.1552, 0.3986], ["O", "1a", 0.6461, 0.9293, 0.7542], ["N", "1a", 0.513, 0.3118, 0.6384], ["N", "1a", 0.727, 0.2713, 0.5628], ["Cl", "1a", 0.5694, 0.2511, 0.1428]], "relaxed_in": "r²SCAN+rVV10", "starting_structure": "a measured one from the Crystallography Open Database"}, "ground_state": {"method": "r²SCAN+rVV10", "program": "dft", "energy_above_hull_meV_per_atom": 255, "magnetic_order": "none"}, "notes_on_the_results": {"notes": ["By Löwdin's projections, Cl's p orbital along the axis of Vzz holds 1.26 electrons, and the two across it 1.93 each on average. These counts move charge from anions to cations, so they compare only between sites with like neighbours, and to about 0.03 electron. In our tests such counts followed large changes of a gradient, but not always those of about 10%.", "Where the asymmetry is near 1, Vzz's sign and axis say little.", "The remaining notes are on the crystal's structure and ground state.", "Its volume ends 5% smaller than in the measured structure from which it began. The calculation leaves out thermal and zero-point expansion."]}, "run_times": {"this_property": ["r²SCAN+rVV10 single point with electric field gradients (28 atoms, 180 k-points): 22 s on 16 vCPUs (AMD EPYC).", "r²SCAN+rVV10 single point (28 atoms, 180 k-points): 34 s on 16 vCPUs (AMD EPYC).", "Together these used 15 vCPU-minutes."]}}